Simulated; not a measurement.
{"formula": "La2NiIn8", "space_group": "P4/mmm", "property": "plasma frequency and Fermi velocity", "method": {"name": "r²SCAN", "program": "The DFT code and BoltzTraP2 26.3.1", "known_error": "In our tests on 28 metals, its plasma frequencies missed the measured ones by 13% in the median and were mostly too high, most of all in the magnets Fe and FeSn, at 1.7 and 2.6 times the measured."}, "notes": ["BoltzTraP2 interpolated the bands from 3360 irreducible k-points. The sums over the Fermi surface are at 300 K, without spin–orbit coupling. The plasma frequency is Drude's, unscreened. All electrons are taken to have one mean free path λ, which isn't calculated. Correlations that make electrons heavier are left out."], "values": {"plasma_frequency_eV": 4.37, "rms_fermi_velocity_1e5_m_per_s": 6.37, "resistivity_times_mean_free_path_1e-16_ohm_m2": 18.0, "lowest_plasma_frequency_eV": 3.23, "highest_plasma_frequency_eV": 4.84, "resistivity_times_mean_free_path_along_best_axis_1e-16_ohm_m2": 15.0, "resistivity_times_mean_free_path_along_worst_axis_1e-16_ohm_m2": 30.1}, "structure": {"cell": {"a": 4.706, "c": 12.372}, "sites": [["La", "2g", 0, 0, 0.306], ["Ni", "1a", 0, 0, 0], ["In", "2e", 0, 0.5, 0.5], ["In", "2h", 0.5, 0.5, 0.3044], ["In", "4i", 0, 0.5, 0.1166]], "relaxed_in": "r²SCAN", "starting_structure": "a calculated one from the Alexandria database"}, "ground_state": {"method": "r²SCAN", "program": "dft", "energy_above_hull_meV_per_atom": 8, "magnetic_order": "none"}, "notes_on_the_results": {"notes": ["The plasma frequency is 4.84 eV in the ab plane and 3.23 along c, with a root mean square of 4.37. On their own k-mesh, these sums have 0.45 states per eV and atom at the Fermi level.", "The resistivity times λ is 15.0 × 10⁻¹⁶ Ω m² in the ab plane and 30.1 along c, with a harmonic mean of 18.0."]}, "run_times": {"this_property": ["r²SCAN single point with band energies (11 atoms, 196 k-points, bands at 40 k-points): 19 s on 4 vCPUs (AMD EPYC).", "r²SCAN single point with band energies, 11 runs (11 atoms, 196 k-points): from 12 s (bands at 192 k-points) to 58 s (bands at 1,680 k-points) on 16 vCPUs (AMD EPYC), summing to 5.1 min.", "BoltzTraP2, band interpolation and Boltzmann transport, 5 runs (11 atoms, 6 bands): from 4 s (40 irreducible k-points) to 14 s (1,245 irreducible k-points) on 4 vCPUs (AMD EPYC), summing to 33 s.", "BoltzTraP2, band interpolation and Boltzmann transport (11 atoms, 6 bands, 3,360 irreducible k-points): 56 s on 32 vCPUs (AMD EPYC).", "Together these used 1.9 vCPU-hours."]}}